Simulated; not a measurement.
{"formula": "Ag4TeF10", "space_group": "I4/m", "property": "dielectric response", "method": {"name": "PBEsol+U (U = 5 eV on Ag) perturbation theory, at 0 K", "program": "dft", "known_error": "In our tests of PBEsol on magnetic insulators, nearly all with a U, the electronic permittivity was typically 17% above the measured one (17 crystals, whose mean errors ran from 5 to 40%), and the static one typically 15% off, mostly too high, and at worst by about 43% (19, many measured at room temperature), but no tested crystal had a moment on a 4d or 5d metal."}, "notes": ["HSE06, or a U, can also open a gap in a crystal that is really a metal, and an insulator's response then doesn't apply to it.", "The remaining notes are on the crystal's structure and ground state.", "Without a U, r²SCAN can turn an insulating oxide or halide with moments into a metal.", "r²SCAN can give a metal moments that are too large, or that the real one lacks, and can choose the wrong order."], "caution": "Some of these results are doubtful; see the notes after them.", "structure": {"cell": {"a": 8.69, "c": 5.447}, "sites": [["Ag", "8h", 0.1949, 0.411, 0], ["Te", "2a", 0, 0, 0], ["F", "4d", 0, 0.5, 0.25], ["F", "16i", 0.1163, 0.1689, 0.2338]], "relaxed_in": "r²SCAN", "starting_structure": "a calculated one from the Alexandria database"}, "values": {"static_permittivity": null, "electronic_permittivity": null, "ionic_permittivity": null, "refractive_index": null, "principal_refractive_indices": null, "birefringence": null, "reflectance_below_the_gap": null, "electronic_polarisability_Å3_per_formula_unit": null, "static_permittivity_tensor": null, "electronic_permittivity_tensor": null, "born_charges_e": null, "infrared_active_frequencies_cm-1": null, "permittivity_that_each_adds": null, "other_optical_frequencies_cm-1": null, "highest_polar_longitudinal_frequency_cm-1": null}, "ground_state": {"method": "r²SCAN", "program": "dft", "energy_above_hull_meV_per_atom": 107, "magnetic_order": "ferromagnetic", "kind_of_order_is_decided_in_this_method": false}, "notes_on_the_results": {"notes": ["No permittivity is given. In r²SCAN the gap is under 0.3 eV, so the crystal was relaxed again in PBEsol+U, with a U of 5 eV on Ag. These results are for that crystal, and the structure that is given is the one from which it began. The new cell is 6.8% larger. In PBEsol+U the crystal has no gap, so it screens a steady field completely.", "The crystal has no gap in r²SCAN, and a separate run found one of 0.37 eV in HSE06. That gap is without spin–orbit coupling, which could narrow or close it.", "The remaining notes are on the crystal's structure and ground state.", "The magnetic order is undecided, since the lowest states are too close to rank with confidence.", "The ground state's Fermi level lies about 0.2 eV below a gap of about 3.3 eV, with 2 holes between them for every 15 atoms."]}, "run_times": {"this_property": ["PBEsol+U single point, 2 runs (15 atoms, 45 k-points, spin-polarised): 8 to 9 s each on 4 vCPUs (Intel Xeon).", "PBEsol+U search for the lowest filling of the orbitals (15 atoms, 3×3×3 k-mesh, spin-polarised, light settings): 36 s on 4 vCPUs (Intel Xeon).", "PBEsol+U relaxation, 4 runs (15 atoms): from 9 s (384 k-points, 2 steps) to 20 s (180 k-points, spin-polarised, 10 steps) on 16 vCPUs (Intel Xeon), summing to 57 s.", "PBEsol+U single point with band energies, 2 runs (15 atoms, 384 k-points): 11 s (bands at 192 k-points) and 20 s (bands at 540 k-points) on 16 vCPUs (Intel Xeon).", "PBEsol+U single point with band energies (15 atoms, 384 k-points, bands at 30 k-points): 26 s on 4 vCPUs (Intel Xeon).", "Together these used 29 vCPU-minutes."]}}